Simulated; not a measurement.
{"formula": "Cr2ReO6", "space_group": "P4_2/mnm", "property": "electric field gradients and quadrupole couplings", "method": {"name": "r²SCAN+U (U = 1 eV on Cr)", "program": "dft", "known_error": "In our tests on 74 crystals, none a known magnet or with a U, 83 quadrupole couplings lay typically 10% from the measured ones, but small ones can be far off, and in four salts with nearly degenerate d orbitals Fe's Mössbauer splittings were mostly 1.6 to 3 times too large."}, "notes": ["The gradients are for atoms at rest. Vzz is the tensor's principal value of largest size. A coupling is the size of eQVzz/h, for the isotope's tabulated quadrupole moment Q (Stone, IAEA, INDC(NDS)-0833, 2021). A site's number counts its element's sites in the structure's order. The gradients are calculated with harder PAW data than usual, which can change the gradients at elements other than Re by about a tenth.", "Spin–orbit coupling is left out, which can move the gradients at and beside Re. In our tests it moved some heavy elements' by next to nothing, and Bi's in Bi₂Se₃ by over half.", "The gradients are those of the magnetic state, whose order, uneven filling of the orbitals or slight distortion can give a site a gradient or an asymmetry that the structure's symmetry forbids. Where it makes a site's atoms differ, the largest is given. An NQR line leaves out the hyperfine field of that order, which would split it.", "The remaining notes are on the crystal's structure and ground state.", "The magnetic orders were compared without spin–orbit coupling, which is strong on Re, and can change which is lowest.", "r²SCAN+U can choose the wrong magnetic order, or give one to a crystal that really has none."], "caution": "The crystal's structure or ground state is in some doubt; see the notes after the results.", "structure": {"cell": {"a": 4.526, "c": 9.027}, "sites": [["Cr", "4e", 0, 0, 0.3339], ["Re", "2a", 0, 0, 0], ["O", "4f", 0.2964, 0.2964, 0], ["O", "8j", 0.3071, 0.3071, 0.3365]], "relaxed_in": "r²SCAN+U (U = 1 eV on Cr)", "starting_structure": "a measured one from the Crystallography Open Database"}, "values": {"sites": {"Cr": {"Vzz_1e21_V_per_m2": 1.77, "asymmetry": 0.64, "isotope": "53Cr", "quadrupole_coupling_size_MHz": 6.41, "highest_NQR_line_MHz": 3.42}, "Re": {"Vzz_1e21_V_per_m2": -19.5, "asymmetry": 0.55, "Vzz_axis": "along c", "isotope": "187Re", "quadrupole_coupling_size_MHz": 915, "highest_NQR_line_MHz": 261}, "O1": {"Vzz_1e21_V_per_m2": -3.92, "asymmetry": 0.8, "isotope": "17O", "quadrupole_coupling_size_MHz": 2.43, "highest_NQR_line_MHz": 0.663}, "O2": {"Vzz_1e21_V_per_m2": -3.58, "asymmetry": 0.47, "isotope": "17O", "quadrupole_coupling_size_MHz": 2.21, "highest_NQR_line_MHz": 0.638}}}, "ground_state": {"method": "r²SCAN+U", "program": "dft", "energy_above_hull_meV_per_atom": 11, "magnetic_order": "ferromagnetic"}, "notes_on_the_results": {"notes": ["By Löwdin's projections, Re's d orbitals hold 4.62 electrons, and dxy + dx²−y² − (dxz + dyz)/2 − dz² is −0.09, with z along the axis of Vzz. These counts move charge from anions to cations, so they compare only between sites with like neighbours, and to about 0.03 electron. A positive imbalance makes Vzz more positive, but uneven p orbitals, which aren't counted, often outweigh it.", "The remaining notes are on the crystal's structure and ground state.", "The gap depends on the magnetic order: on the k-points of the final runs in r²SCAN+U, an order with opposed spins at +6.5 meV per Cr or Re atom has a gap about 0.4 eV wider than the given order's.", "The electrons with a U may settle in several states, and this is the lowest that a search found in this cell.", "The crystal has moments on Re, which has no U, and in our tests on such compounds the gap in r²SCAN+U was typically a third of HSE06's."]}, "run_times": {"this_property": ["r²SCAN+U single point with electric field gradients (18 atoms, 256 k-points, spin-polarised, 800 eV cutoff): 35 s on 16 vCPUs (AMD EPYC).", "r²SCAN+U single point (18 atoms, 256 k-points, spin-polarised): 19 s on 16 vCPUs (AMD EPYC).", "Together these used 14 vCPU-minutes."]}}